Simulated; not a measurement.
{"formula": "Ba3CrSn2O9", "space_group": "C2/m", "property": "effective masses", "method": {"name": "r²SCAN+U without spin–orbit coupling or phonons, as the bare bands' conductivity masses, averaged over each edge's carriers at 300 K", "program": "The DFT code and BoltzTraP2 26.3.1"}, "notes": ["A carrier's mass is the harmonic mean over directions.", "The distance to the next band is the least at one k-point, among the states within 0.1 eV of the edge.", "The moments are held in their order, which a real crystal may have lost at 300 K. Another order, even of nearly the same energy, can halve or double a heavy mass.", "Values are capped at 50 mₑ. A heavier mass is only rough, and the interpolation's noise can make it far too light.", "These masses can depend strongly on the U, and with the same U two codes differed by a quarter in one of our tests. Real carriers in such a crystal may hop as small polarons, which are left out.", "The remaining notes are on the crystal's structure and ground state.", "r²SCAN+U can choose the wrong magnetic order, or give one to a crystal that really has none.", "With a U, an order of the d orbitals can distort a crystal far more than it really does."], "caution": "Some of these results are doubtful; see the notes after them.", "structure": {"cell": {"a": 9.989, "b": 5.724, "c": 7.039, "beta": 90.59}, "sites": [["Ba", "2a", 0, 0, 0], ["Ba", "4i", 0.3322, 0, 0.6633], ["Cr", "2c", 0, 0, 0.5], ["Sn", "4i", 0.3335, 0, 0.1722], ["O", "2b", 0, 0.5, 0], ["O", "4e", 0.25, 0.25, 0], ["O", "4i", 0.1665, 0, 0.3399], ["O", "8j", 0.0775, 0.2393, 0.6597]], "relaxed_in": "r²SCAN+U (U = 1 eV on Cr)", "starting_structure": "a calculated one, made by putting other elements into a structure from the Materials Project or the Crystallography Open Database and relaxing it with the learned potential PET-OMat"}, "values": {"electron_mass_mₑ": 4.2, "electron_masses_by_direction_mₑ": {"along b": 1.5, "along c": 28, "along a": "over 50"}, "electron_density_of_states_mass_mₑ": 6.6, "effective_density_of_conduction_states_at_300_K_per_cm3": 4.3e+20, "distance_to_the_next_conduction_band_of_its_spin_eV": 1.58, "hole_mass_mₑ": 5.3, "hole_masses_by_direction_mₑ": {"along b": 2.7, "along c": 7.3, "along a": 17}, "hole_density_of_states_mass_mₑ": 5.1, "effective_density_of_valence_states_at_300_K_per_cm3": 2.9e+20, "distance_to_the_next_valence_band_of_its_spin_eV": 0.01}, "ground_state": {"method": "r²SCAN+U", "program": "dft", "energy_above_hull_meV_per_atom": 55, "magnetic_order": "antiferromagnetic"}, "notes_on_the_results": {"notes": ["Electrons: 1.48 mₑ along b, 27.7 along c and 620 along a, with a harmonic mean of 4.19. Their density-of-states mass, with all bands and valleys, is 6.64 mₑ. At the edge's own wavevector, the next band of its spin lies 1.61 eV higher. Among the states within 0.1 eV of the edge, that vertical distance falls to about 1.58 eV.", "The gap of these bands, 0.71 eV, is well under HSE06's, 2.25, but HSE06 can overstate the gaps of such compounds, so either may be the nearer.", "The magnetic cell is twice as large as the crystal's primitive cell. That folds the bands, so the next band can be the same one, brought from another wavevector.", "The remaining notes are on the crystal's structure and ground state.", "The crystal's relaxation began in space group P-3m1 with 15 atoms in the primitive cell, and didn't keep that symmetry.", "In our tests on oxides of tetravalent or pentavalent Cr, so narrow a gap in r²SCAN with a U was typically a quarter of HSE06's. So it may be several times too narrow, though the only one that we could set against measurement was too wide."], "on_the_method": {"known_error": "We have no test on magnets or on bands as narrow as its electrons' and holes', whose masses depend strongly on the functional and the U, and whose real carriers often hop as small polarons."}}, "run_times": {"this_property": ["r²SCAN+U single point with band energies, 6 runs (30 atoms, 120 k-points, spin-polarised): from 26 s (bands at 1 k-point) to 2.3 min (bands at 320 k-points) on 16 vCPUs (AMD EPYC), summing to 9.1 min.", "BoltzTraP2, band interpolation and Boltzmann transport (30 atoms, 12 bands, 520 irreducible k-points): 6 s on 4 vCPUs (Intel Xeon).", "Together these used 2.4 vCPU-hours."]}}